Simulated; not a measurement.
{"formula": "Y2NiAs", "space_group": "Amm2", "property": "Bader charges", "method": {"name": "r²SCAN, with Bader's analysis of the density", "program": "our DFT code", "known_error": "In our tests on over 100 crystals, our DFT code's and VASP's mean charges of an element differed by 0.01 e in the median, and by about 0.3 e at most, in perchlorates, where our DFT code's match a calculation with all the electrons."}, "notes": ["A Bader charge is not an oxidation state: in a salt it's usually smaller, and in an alloy it also counts how the atoms share the space.", "Our own script averages the atoms' charges, and gives any maximum of the density on a bond between two like atoms of a non-metal or metalloid to those atoms.", "Electrons between the atoms, as in an electride, count as an atom's unless the density has a maximum there."], "structure": {"cell": {"a": 4.063, "b": 3.958, "c": 10.621}, "sites": [["Y", "2a", 0, 0, 0], ["Y", "2b", 0.5, 0, 0.2804], ["Ni", "2a", 0, 0, 0.7235], ["As", "2b", 0.5, 0, 0.5691]], "relaxed_in": "r²SCAN", "starting_structure": "a calculated one from the Alexandria database"}, "values": {"mean_charges_e": {"Y": 1.61, "Ni": -1.46, "As": -1.76}, "mean_basin_volumes_Å3": {"Y": 16.4, "Ni": 24.5, "As": 28.0}}, "ground_state": {"method": "r²SCAN", "program": "our DFT code", "energy_above_hull_meV_per_atom": 91, "magnetic_order": "none"}, "run_times": {"this_property": ["Our DFT code, r²SCAN single point with Bader charges (4 atoms, 2,560 k-points): 71 s on 4 vCPUs (Intel Xeon)."]}}